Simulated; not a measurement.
{"formula": "ScNbO4", "space_group": "Pnc2", "property": "electronic permittivity and Born charges", "method": {"name": "HSE06 perturbation theory, with the ions held, on the structure from r²SCAN", "program": "dft", "known_error": "In our tests of HSE06 on 19 crystals without moments, the electronic permittivity was typically 2% from the measured one, and at worst 35% too low."}, "notes": ["The indices and the reflectance, at normal incidence, hold well below the gap and above the vibrations, and the polarisability is by Clausius and Mossotti's relation. A single permittivity is a mean over directions, and the single index and the reflectance follow from the mean electronic permittivity. The principal indices are listed lowest first, and the birefringence is their spread.", "Tensors have x along a and y in the plane of a and b, and a Born tensor is that of the atom at its site's listed position, with a row for each direction of the field. An element's sites are numbered in the structure's order.", "The structure's stability wasn't tested in HSE06.", "The remaining notes are on the crystal's structure and ground state.", "In a wide-gap oxide of Ti, V, Nb, Ta, Mo or W, the gap in r²SCAN is typically 0 to 15% below the measured edge of absorption, by our tests."], "structure": {"cell": {"a": 5.104, "b": 4.813, "c": 5.705}, "sites": [["Sc", "2a", 0, 0, 0], ["Nb", "2b", 0.5, 0, 0.3667], ["O", "4c", 0.189, 0.2115, 0.2853], ["O", "4c", 0.337, 0.7397, 0.5658]], "relaxed_in": "r²SCAN", "starting_structure": "a calculated one from the Alexandria database"}, "values": {"electronic_permittivity": 4.61, "refractive_index": 2.15, "principal_refractive_indices": [2.078, 2.178, 2.184], "birefringence": 0.106, "reflectance_below_the_gap": 0.133, "electronic_polarisability_Å3_per_formula_unit": 9.14, "electronic_permittivity_tensor": [[4.74, 0, 0], [0, 4.77, 0], [0, 0, 4.32]], "born_charges_e": [{"site": "Sc", "mean": 4.28, "tensor": [[5.02, 0.74, 0], [-0.07, 4.11, 0], [0, 0, 3.69]]}, {"site": "Nb", "mean": 6.38, "tensor": [[6.04, -0.57, 0], [0.55, 7.05, 0], [0, 0, 6.03]]}, {"site": "O1", "mean": -2.64, "tensor": [[-3.29, 1.14, -0.44], [1.12, -2.46, -0.42], [-0.34, -0.4, -2.16]]}, {"site": "O2", "mean": -2.69, "tensor": [[-2.24, -0.88, 0.21], [-1.04, -3.13, 1.54], [0.37, 1.47, -2.7]]}]}, "ground_state": {"method": "r²SCAN", "program": "dft", "energy_above_hull_meV_per_atom": 14, "magnetic_order": "none"}, "notes_on_the_results": {"notes": ["The remaining notes are on the crystal's structure and ground state.", "The crystal lies 14 meV per atom above another structure of this formula, one from the Materials Project in space group P2/c."]}, "run_times": {"this_property": ["HSE06 single point (12 atoms, 3×3×3 k-mesh): 10 s on 16 vCPUs (AMD EPYC).", "HSE06 DFPT permittivity and Born charges with their ground state (12 atoms, 3×3×3 k-mesh, 4×4×4 k-mesh for the field's response in a reduced basis, 6×6×6 k-mesh for the sum of the electric susceptibility, 3×3×3 k-mesh for the exact exchange in that response): 16 min on 16 vCPUs (AMD EPYC).", "Together these used 4.4 vCPU-hours."]}}